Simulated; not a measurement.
{"formula": "MnFe2O4", "space_group": "Fd-3m", "property": "relaxed structure and ground state", "method": {"name": "PBEsol", "program": "dft", "in_general": "The crystal is relaxed with density functional theory in a plane-wave PAW code, using PBEsol, a GGA functional, with spin. DFT starts from a learned potential's guess (PET-MAD or PET-OMat) where that lies near the starting structure, and from the starting structure too where the guess goes far. A few collinear magnetic orders are tried wherever a moment survives, and the relaxation keeps the starting symmetry unless such an order lowers it. All this is at 0 K, for perfectly ordered crystals, without zero-point energy, spin–orbit coupling, a Hubbard U or long-range dispersion forces.", "caveats": ["The ground state's runs didn't search the filling of the open d or f shell, so a state of lower energy, perhaps with a gap, may have been missed.", "It is calculated as a normal spinel, with all the Mn on the tetrahedral sites. Real samples are partly inverted."]}, "structure": {"origin_choice": 2, "cell": {"a": 8.309}, "sites": [["Mn", "8a", 0.125, 0.125, 0.125], ["Fe", "16d", 0.5, 0.5, 0.5], ["O", "32e", 0.2543, 0.2543, 0.2543]], "relaxed_in": "PBEsol", "starting_structure": "a measured one from the Crystallography Open Database", "before_relaxation": {"space_group": "Fd-3m", "origin_choice": 2, "cell": {"a": 8.498}, "sites": [["Mn", "8a", 0.125, 0.125, 0.125], ["Fe", "16d", 0.5, 0.5, 0.5], ["O", "32e", 0.2639, 0.2639, 0.2639]]}}, "values": {"volume_Å3_per_atom": 10.24, "density_g_per_cm3": 5.34, "formation_energy_eV_per_atom": -1.33, "band_gap_eV": 0.0, "magnetic_order": "ferrimagnetic", "net_spin_moment_μB_per_formula_unit": 5.0, "largest_atomic_spin_moment_μB": 3.5}, "measured": ["The calculation began from the structure of COD 1528316 (Antic et al., The Journal of Physical Chemistry B, 2004)."], "notes_on_the_results": {"notes": ["Relaxed MnFe₂O₄: space group Fd-3m, 14 atoms in the primitive cell, 10.24 Å³ per atom, 5.34 g/cm³", "Neighbours: Mn has 4 O at 1.86 Å [MnO₄ tetrahedron]. Fe has 6 O at 2.04 Å [FeO₆ octahedron]. O has 1 Mn at 1.86 Å and 3 Fe at 2.04 Å. The shortest Fe–Fe distance is 2.94 Å, Mn–Fe 3.44 Å and Mn–Mn 3.60 Å.", "Formation energy: −1.330 eV per atom, from α-Mn (space group I-43m, taken as ferrimagnetic, unlike the real metal), hcp Fe (space group P6_3/mmc, antiferromagnetic in PBEsol, unlike the real metal; PBEsol puts this form 37 meV per atom lower than bcc Fe) and O₂ molecules.", "Magnetism: ferrimagnetic, with a net moment of 5.00 μB per formula unit (μ₀M = 0.813 T). Spins are parallel out to 2.94 Å, and opposed in all of the Fe–Mn pairs at 3.44 Å and in none of the Mn–Mn pairs at 3.60 Å. The moments within atomic spheres, whose radii are about 0.4 of each atom's shortest bond and so grow with it, are Mn −2.82, Fe 3.50, O 0.20 μB.", "This is the lowest state found from 31 collinear starts. On one structure close to the final one, rougher runs with fewer k-points give the states these energies in meV per Mn or Fe atom, by the share of pairs that are opposed: this order (none of Fe–Fe at 2.94 Å, all of Fe–Mn at 3.44 Å and none of Mn–Mn at 3.60 Å), −339; 2/3 of Fe–Fe at 2.94 Å, half of Fe–Mn at 3.44 Å and half of Mn–Mn at 3.60 Å, −147; none of Fe–Fe at 2.94 Å, half of Fe–Mn at 3.44 Å and all of Mn–Mn at 3.60 Å, −144; parallel, 0. With each relaxed and with the full k-points, this state lies 106 meV per Mn or Fe atom below parallel spins. The list leaves out further states, from −142 up.", "The Mn and Fe ions lie on a symmetry axis with their d level partly filled, and no run started from a Jahn–Teller distortion that alternates from ion to ion. So PBEsol could have missed a gap that needs such a distortion, or an order of the orbitals or charges.", "Some ions are low spin in the relaxed state with which this one is compared, so that difference includes a change of spin state.", "Band gap (PBEsol): none, as the valence and conduction bands overlap, by at least 0.13 eV. The density of states at the Fermi level, averaged over about 0.1 eV, is 0.29 per eV per atom. Its spin polarisation is 99%, in favour of the minority spin. It is a half-metal: the majority spin has a gap of 1.92 eV, with the Fermi level 0.12 eV above the gap's lower edge."]}, "run_times": {"this_calculation": ["PBEsol single point, 25 runs (spin-polarised): from 3 s to 2.4 min (both of those: 14 atoms, 5×5×5 k-mesh, light settings) on 4 vCPUs, summing to 9.6 min.", "PBEsol single point (28 atoms, 64 k-points, spin-polarised, light settings): 28 s on 16 vCPUs (Intel Xeon).", "PBEsol relaxation (14 atoms, 6×6×6 k-mesh, spin-polarised, 10 steps): 1.7 min on 4 vCPUs (Intel Xeon).", "PBEsol relaxation, 2 runs (14 atoms, 7×7×7 k-mesh, spin-polarised, 6 steps): 19 to 51 s each on 16 vCPUs (Intel Xeon).", "PBEsol single point, 12 runs (spin-polarised): from 4 s (14 atoms, 5×5×5 k-mesh, light settings) to 1.8 min (28 atoms, 64 k-points, light settings) on 4 vCPUs, summing to 4.6 min.", "PBEsol relaxation, 3 runs (14 atoms, 7×7×7 k-mesh, spin-polarised): from 56 s (6 steps) to 3.0 min (7 steps) on 4 vCPUs (Intel Xeon), summing to 5.3 min.", "PBEsol single point with band energies, 4 runs (14 atoms, 9×9×9 k-mesh, spin-polarised): from 31 s (bands at 37 k-points) to 1.7 min (bands at 68 k-points) on 4 vCPUs (Intel Xeon), summing to 4.2 min.", "Together these used 2.1 vCPU-hours."]}}